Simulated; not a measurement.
{"formula": "Zn2InSb2", "space_group": "I4/mmm", "property": "plasma frequency and Fermi velocity", "method": {"name": "r²SCAN+rVV10", "program": "The DFT code and BoltzTraP2 26.3.1", "known_error": "In our tests on 28 metals, its plasma frequencies missed the measured ones by 13% in the median and were mostly too high, most of all in the magnets Fe and FeSn, at 1.7 and 2.6 times the measured."}, "notes": ["BoltzTraP2 interpolated the bands from 161 irreducible k-points. The sums over the Fermi surface are at 300 K, without spin–orbit coupling. The plasma frequency is Drude's, unscreened. All electrons are taken to have one mean free path λ, which isn't calculated. Correlations that make electrons heavier are left out."], "values": {"plasma_frequency_eV": 5.39, "rms_fermi_velocity_1e5_m_per_s": 9.4, "resistivity_times_mean_free_path_1e-16_ohm_m2": 16.4, "lowest_plasma_frequency_eV": 3.87, "highest_plasma_frequency_eV": 6.01, "resistivity_times_mean_free_path_along_best_axis_1e-16_ohm_m2": 13.4, "resistivity_times_mean_free_path_along_worst_axis_1e-16_ohm_m2": 29.8}, "structure": {"cell": {"a": 4.001, "c": 15.316}, "sites": [["Zn", "4d", 0, 0.5, 0.25], ["In", "2a", 0, 0, 0], ["Sb", "4e", 0, 0, 0.3704]], "relaxed_in": "r²SCAN+rVV10", "starting_structure": "a calculated one from the Alexandria database"}, "ground_state": {"method": "r²SCAN+rVV10", "program": "dft", "energy_above_hull_meV_per_atom": 139, "magnetic_order": "none"}, "notes_on_the_results": {"notes": ["The plasma frequency is 6.01 eV in the ab plane and 3.87 along c, with a root mean square of 5.39. On their own k-mesh, these sums have 0.31 states per eV and atom at the Fermi level.", "The resistivity times λ is 13.4 × 10⁻¹⁶ Ω m² in the ab plane and 29.8 along c, with a harmonic mean of 16.4."]}, "run_times": {"this_property": ["r²SCAN+rVV10 single point with band energies, 2 runs (5 atoms, 400 k-points): 12 s (bands at 65 k-points) and 15 s (bands at 161 k-points) on 4 vCPUs (Intel Xeon).", "r²SCAN+rVV10 single point with band energies (5 atoms, 400 k-points, bands at 320 k-points): 13 s on 16 vCPUs (Intel Xeon).", "BoltzTraP2, band interpolation and Boltzmann transport, 2 runs (5 atoms, 5 bands): 13 s (161 irreducible k-points) and 17 s (65 irreducible k-points) on 4 vCPUs (AMD EPYC).", "Together these used 7.3 vCPU-minutes."]}}